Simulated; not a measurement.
{"formula": "Mn3SnN", "space_group": "Pm-3m", "property": "plasma frequency and Fermi velocity", "method": {"name": "r²SCAN", "program": "The DFT code and BoltzTraP2 26.3.1", "known_error": "In our tests on 28 metals, its plasma frequencies missed the measured ones by 13% in the median and were mostly too high, most of all in the magnets Fe and FeSn, at 1.7 and 2.6 times the measured."}, "notes": ["BoltzTraP2 interpolated the bands from 417 irreducible k-points. The sums over the Fermi surface are at 300 K, without spin–orbit coupling, averaged over magnetic domains. The plasma frequency is Drude's, unscreened. All electrons are taken to have one mean free path λ, which isn't calculated. Correlations that make electrons heavier are left out.", "These are the figures of the magnetic order that is given, and can change much with that order.", "The remaining notes are on the crystal's structure and ground state.", "A non-collinear magnetic order, of which none was calculated, may be lower.", "r²SCAN can give a metal moments that are too large, or that the real one lacks, and can choose the wrong order.", "r²SCAN's large moments on Mn made several metals' volumes over 5% too large in our tests."], "caution": "The crystal's structure or ground state is in some doubt; see the notes after the results.", "values": {"plasma_frequency_eV": 2.74, "rms_fermi_velocity_1e5_m_per_s": 3.65, "resistivity_times_mean_free_path_1e-16_ohm_m2": 26.0}, "structure": {"cell": {"a": 4.087}, "sites": [["Mn", "3c", 0, 0.5, 0.5], ["Sn", "1a", 0, 0, 0], ["N", "1b", 0.5, 0.5, 0.5]], "relaxed_in": "r²SCAN", "starting_structure": "a calculated one from the Materials Project"}, "ground_state": {"method": "r²SCAN", "program": "dft", "energy_above_hull_meV_per_atom": 0, "magnetic_order": "antiferromagnetic", "kind_of_order_is_decided_in_this_method": false}, "notes_on_the_results": {"notes": ["On their own k-mesh, these sums have 0.29 states per eV and atom at the Fermi level.", "The remaining notes are on the crystal's structure and ground state.", "The magnetic order is undecided, since the lowest states are too close to rank with confidence.", "In its magnetic order, a distortion strains the crystal by up to 2.7%, which is averaged out in the structure that is given."]}, "run_times": {"this_property": ["r²SCAN single point with band energies, 5 runs (10 atoms, 9×9×9 k-mesh, spin-polarised): from 13 s (bands at 65 k-points) to 23 s (bands at 320 k-points) on 16 vCPUs (AMD EPYC), summing to 93 s.", "BoltzTraP2, band interpolation and Boltzmann transport, 3 runs (10 atoms, 10 bands): from 5 s (65 irreducible k-points) to 6 s (417 irreducible k-points) on 4 vCPUs (AMD EPYC), summing to 16 s.", "Together these used 26 vCPU-minutes."]}}